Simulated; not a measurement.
{"material": "amorphous SiO₂/largely crystalline HfO₂ with an oxide layer of 50% Tl and 50% Y", "family": "dipole layers between amorphous silica and largely crystalline hafnia", "design": {"dopant": "Y", "codopant": "Tl", "share": 50}, "added_cations_1e14_per_cm2": {"Tl": 3.63, "Y": 3.63}, "method": "Learned potentials made this structure. NEP89 quenched the two films, and PET-MAD relaxed them, and then, with every mass set to 25 u, melted the middle of the stack at 5000 K, held it at 3200 K for 4.5 ps, cooled it to 1400 K in 9 ps and then to 100 K, and relaxed it. r²SCAN at 500 eV (PAW, Γ point, dipole correction) then relaxed it for up to 12 steps, towards 0.12 eV/Å. Atoms tagged 0 stayed where the potentials put them, and those tagged 2 moved as one body. The undoped stacks' and crystalline oxides' values were calculated beforehand in the DFT code, with the same PAW files. A threshold shift is the vacuum step of a blank, which is the same stack with a layer of HfO₂, less this stack's.", "check_against_measurements": "This method missed its check: for six elements, differences between mean shifts were 0.32 V off, where 0.25 was allowed and predicting no change gives 0.44. That supports a large change's direction, and not its size. The other quantities are unchecked. No measured shift was compared for Tl. Measured with Y alone, in other stacks: −0.14 V for 0.1 nm of its oxide, and −0.22 V for 0.7 nm (Zheng et al., IEEE Transactions on Electron Devices, 2022).", "limits": "There is no silicon channel, gate metal or fixed charge, and the layer was put at the interface by hand. The potentials have no explicit long-range electrostatics. PET-MAD's energies favour large dipoles more than r²SCAN's do, so it probably exaggerates differences between layers. The slab's free faces can set its gap. The melt's height is fixed by an assumed volume for each oxide, which the added thickness mostly repeats.", "note": "This is one small glass. Its step scatters from glass to glass by 0.6 to 1.2 V, depending on the layer, so only the mean of many is a prediction. A state's shares are as the DFT code divides it among the atoms, and another division would give other shares.", "zero_of_the_shifts": "The blank only adds HfO₂ to HfO₂, which should shift nothing, yet its vacuum step lies 0.26 ± 0.05 V from that of the stack with no layer, for an unknown cause. So the zero of these shifts is unsure by about that much, and those from the blank were mostly more negative than the measured ones.", "threshold_shift_of_all_cells_V": {"mean": -0.823, "standard_error": 0.08, "cells": 124, "mean_from_the_stack_with_no_layer": -0.56}, "r2SCAN": {"vacuum_step_hafnia_less_silica_eV": -1.137, "slab_gap_eV": 3.45, "highest_filled_state_shares": {"Si": 0.01, "O": 0.67, "Hf": 0.02, "Y": 0.01, "Tl": 0.28}, "lowest_empty_state_shares": {"Si": 0.0, "O": 0.39, "Hf": 0.61, "Y": 0.0, "Tl": 0.0}, "threshold_shift_V": -0.49, "largest_force_left_eV_per_angstrom": 0.116, "dopants": {"Tl": {"effective_coordination_number": 4.47, "oxygen_bond_angstrom": 2.787, "share_of_its_oxygens_on_Si": 0.53, "share_of_its_oxygens_on_Hf": 0.59}, "Y": {"effective_coordination_number": 4.32, "oxygen_bond_angstrom": 2.199, "share_of_its_oxygens_on_Si": 0.37, "share_of_its_oxygens_on_Hf": 0.63}}, "Si_O_Si_bridges": 43, "oxygens_on_one_Si": 10, "O_O_bonds": 0}, "structure_from_the_learned_potentials": {"cell_angstrom": [10.5, 10.5, 29.0], "elements": "Si Si O O Si O O Si O Si Si Si O O O O Si Si O O O O Si O O O O O Si O Si O O O O O Si O Si O Si O O O O O O O O O Si O Si Si Si Si O Si O O O O O Si Si O O O O O O Si O O O O O O Hf O O O O O Hf O O Hf O Hf O O Hf O O O Hf Hf O Hf Hf O O Hf O O O O Hf Hf O Hf Hf Hf O O O O Hf O O O O O O O Hf O Hf Hf O O Hf O O O O Hf Hf Hf O Hf O O Y O Tl O O Y O O Tl O Y O Y O Tl Tl", "tags": "1001111011100101110100101010010110101001110001111110100011100001001110101122122121122222211111211212222112122221212111122211111121222121212111221111111111111111", "positions_angstrom": [[4.869, 2.719, 12.924], [10.06, 7.42, 6.191], [2.42, 7.739, 7.33], [3.701, 8.074, 9.623], [7.625, 2.255, 11.534], [0.56, 3.732, 9.192], [6.279, 5.557, 10.201], [6.4, 3.985, 6.738], [5.19, 4.252, 12.395], [2.625, 0.984, 11.948], [5.214, 9.711, 12.058], [7.18, 6.887, 5.885], [9.618, 8.591, 7.243], [3.786, 10.424, 12.368], [2.889, 2.609, 8.254], [0.786, 9.245, 9.637], [9.922, 3.797, 12.933], [7.508, 4.699, 9.509], [6.654, 5.325, 5.795], [0.019, 4.446, 11.574], [2.307, 5.9, 5.534], [6.117, 7.909, 5.154], [4.933, 4.947, 10.944], [0.992, 3.598, 6.728], [4.307, 3.949, 9.847], [8.722, 7.001, 5.325], [0.635, 6.521, 10.07], [6.251, 1.048, 8.302], [8.091, 9.01, 7.608], [6.27, 2.011, 12.374], [3.432, 8.661, 8.18], [2.137, 0.892, 10.401], [1.326, 0.646, 12.827], [0.709, 1.144, 8.175], [7.471, 3.373, 10.429], [4.889, 4.062, 7.307], [10.471, 5.006, 10.071], [2.571, 5.163, 8.008], [4.986, 8.916, 5.779], [2.08, 8.008, 11.637], [1.561, 0.08, 9.124], [10.017, 8.497, 11.767], [0.806, 8.001, 5.287], [0.138, 6.085, 6.952], [6.625, 2.439, 6.156], [3.414, 2.4, 12.207], [7.905, 0.886, 10.677], [4.481, 5.454, 17.886], [8.926, 4.793, 13.679], [8.938, 5.387, 9.666], [3.549, 7.568, 11.136], [2.778, 10.134, 8.172], [0.667, 8.018, 10.769], [1.266, 2.675, 8.063], [3.678, 4.028, 8.374], [6.469, 0.862, 6.677], [3.745, 5.99, 11.203], [4.729, 5.482, 16.234], [6.266, 9.889, 13.235], [7.447, 4.266, 7.937], [7.717, 10.283, 6.621], [4.834, 8.659, 7.386], [3.55, 8.438, 5.093], [6.838, 0.184, 9.606], [1.484, 5.181, 6.782], [7.299, 7.582, 7.371], [8.992, 2.382, 12.434], [7.769, 9.461, 9.107], [5.631, 10.194, 10.544], [5.354, 0.035, 5.752], [4.791, 8.142, 11.99], [2.321, 7.546, 5.715], [5.085, 7.077, 16.022], [7.62, 4.464, 20.256], [3.59, 4.423, 23.856], [6.036, 7.917, 23.904], [8.002, 0.948, 20.084], [6.355, 6.165, 22.092], [7.472, 0.918, 22.372], [10.4, 8.211, 16.44], [3.634, 6.162, 21.896], [9.944, 4.787, 19.306], [2.536, 7.926, 20.274], [8.889, 9.665, 21.895], [7.473, 4.416, 22.378], [8.843, 7.918, 23.853], [3.589, 0.918, 23.847], [2.224, 7.914, 22.374], [6.03, 0.913, 23.897], [1.22, 4.255, 18.464], [2.046, 6.12, 18.381], [5.115, 0.67, 19.799], [8.931, 9.498, 19.789], [4.725, 2.183, 14.438], [8.837, 0.92, 23.848], [5.374, 10.028, 17.185], [8.982, 9.624, 16.344], [10.137, 6.165, 23.481], [7.247, 6.325, 18.253], [2.224, 4.417, 22.378], [4.889, 9.663, 23.475], [6.354, 2.668, 22.09], [1.109, 9.666, 22.094], [6.262, 4.367, 18.355], [5.294, 2.527, 18.15], [6.034, 4.412, 23.907], [7.563, 0.864, 16.424], [8.883, 2.671, 21.896], [4.886, 6.164, 23.483], [2.22, 0.917, 22.376], [3.634, 2.673, 21.897], [8.594, 6.285, 19.76], [7.475, 7.915, 22.377], [3.951, 2.575, 19.741], [1.105, 6.165, 22.086], [10.28, 10.183, 18.358], [0.834, 4.238, 16.559], [7.624, 7.988, 20.366], [8.975, 2.904, 19.787], [8.841, 4.423, 23.853], [3.637, 9.663, 21.891], [1.104, 2.666, 22.086], [2.508, 0.926, 20.184], [4.852, 7.916, 19.118], [2.447, 4.36, 20.245], [0.182, 2.372, 18.975], [1.463, 0.96, 18.196], [10.003, 7.749, 19.572], [10.136, 9.665, 23.483], [3.639, 6.104, 19.675], [0.786, 7.913, 23.903], [0.78, 0.917, 23.905], [4.886, 2.666, 23.482], [4.974, 4.383, 19.986], [0.784, 4.413, 23.904], [7.665, 9.476, 18.266], [3.593, 7.916, 23.846], [3.822, 9.58, 19.751], [10.135, 2.666, 23.48], [6.142, 8.08, 17.419], [7.403, 8.553, 15.851], [6.619, 0.95, 18.303], [6.36, 9.664, 22.084], [8.883, 6.168, 21.895], [9.776, 0.009, 12.554], [2.648, 2.723, 18.169], [0.534, 6.26, 14.737], [9.478, 10.258, 14.566], [7.746, 2.822, 18.258], [2.206, 3.094, 15.317], [3.534, 4.857, 15.394], [1.537, 1.159, 16.25], [7.086, 6.685, 13.827], [0.636, 3.286, 13.837], [1.129, 8.069, 18.218], [6.128, 4.62, 16.292], [5.93, 0.337, 15.158], [2.578, 9.725, 18.179], [8.834, 3.263, 15.81], [1.952, 9.636, 14.938]]}, "structure_after_r2SCAN": {"cell_angstrom": [10.5, 10.5, 29.0], "elements": "Si Si O O Si O O Si O Si Si Si O O O O Si Si O O O O Si O O O O O Si O Si O O O O O Si O Si O Si O O O O O O O O O Si O Si Si Si Si O Si O O O O O Si Si O O O O O O Si O O O O O O Hf O O O O O Hf O O Hf O Hf O O Hf O O O Hf Hf O Hf Hf O O Hf O O O O Hf Hf O Hf Hf Hf O O O O Hf O O O O O O O Hf O Hf Hf O O Hf O O O O Hf Hf Hf O Hf O O Y O Tl O O Y O O Tl O Y O Y O Tl Tl", "tags": "1001111011100101110100101010010110101001110001111110100011100001001110101122122121122222211111211212222112122221212111122211111121222121212111221111111111111111", "positions_angstrom": [[4.81, 2.797, 12.892], [10.06, 7.42, 6.191], [2.42, 7.739, 7.33], [3.69, 8.081, 9.622], [7.562, 2.286, 11.524], [0.55, 3.749, 9.169], [6.256, 5.602, 10.162], [6.4, 3.985, 6.738], [5.175, 4.316, 12.372], [2.619, 1.013, 11.928], [5.19, 9.714, 12.006], [7.18, 6.887, 5.885], [9.618, 8.591, 7.243], [3.788, 10.462, 12.366], [2.889, 2.609, 8.254], [0.768, 9.252, 9.616], [9.845, 3.858, 12.877], [7.487, 4.722, 9.501], [6.654, 5.325, 5.795], [0.02, 4.443, 11.53], [2.307, 5.9, 5.534], [6.117, 7.909, 5.154], [4.916, 4.988, 10.915], [0.992, 3.598, 6.728], [4.315, 3.958, 9.838], [8.722, 7.001, 5.325], [0.606, 6.549, 10.054], [6.251, 1.048, 8.302], [8.091, 9.01, 7.608], [6.215, 2.058, 12.382], [3.432, 8.661, 8.18], [2.134, 0.887, 10.385], [1.317, 0.706, 12.813], [0.709, 1.144, 8.175], [7.412, 3.395, 10.412], [4.889, 4.062, 7.307], [10.458, 5.029, 10.045], [2.571, 5.163, 8.008], [4.986, 8.916, 5.779], [2.046, 8.028, 11.626], [1.556, 0.077, 9.116], [9.992, 8.544, 11.755], [0.806, 8.001, 5.287], [0.138, 6.085, 6.952], [6.625, 2.439, 6.156], [3.402, 2.439, 12.116], [7.841, 0.907, 10.678], [4.18, 5.766, 17.731], [8.814, 4.882, 13.524], [8.92, 5.401, 9.655], [3.509, 7.577, 11.131], [2.778, 10.134, 8.172], [0.635, 8.044, 10.76], [1.266, 2.675, 8.063], [3.678, 4.028, 8.374], [6.469, 0.862, 6.677], [3.7, 5.999, 11.164], [4.463, 5.805, 16.085], [6.299, 9.917, 13.116], [7.447, 4.266, 7.937], [7.717, 10.283, 6.621], [4.834, 8.659, 7.386], [3.55, 8.438, 5.093], [6.812, 0.178, 9.6], [1.484, 5.181, 6.782], [7.299, 7.582, 7.371], [8.939, 2.429, 12.397], [7.772, 9.473, 9.104], [5.574, 10.17, 10.479], [5.354, 0.035, 5.752], [4.746, 8.148, 11.993], [2.321, 7.546, 5.715], [4.808, 7.401, 15.88], [7.301, 4.789, 20.111], [3.27, 4.747, 23.716], [5.716, 8.241, 23.764], [7.674, 1.267, 19.933], [6.035, 6.489, 21.952], [7.152, 1.241, 22.232], [10.012, 8.35, 16.418], [3.314, 6.486, 21.756], [9.61, 5.097, 19.127], [2.223, 8.243, 20.14], [8.569, 9.989, 21.755], [7.153, 4.74, 22.238], [8.523, 8.242, 23.712], [3.269, 1.242, 23.707], [1.904, 8.238, 22.233], [5.711, 1.237, 23.757], [0.907, 4.556, 18.346], [1.746, 6.415, 18.265], [4.797, 0.978, 19.655], [8.604, 9.808, 19.667], [4.612, 2.297, 14.403], [8.517, 1.243, 23.708], [5.076, 10.312, 17.07], [8.742, 9.864, 16.278], [9.817, 6.489, 23.341], [6.947, 6.654, 18.12], [1.904, 4.74, 22.238], [4.569, 9.987, 23.335], [6.034, 2.991, 21.949], [0.789, 9.99, 21.954], [5.967, 4.678, 18.214], [4.987, 2.851, 18.031], [5.714, 4.736, 23.767], [7.312, 1.124, 16.308], [8.563, 2.994, 21.755], [4.566, 6.488, 23.343], [1.901, 1.241, 22.236], [3.314, 2.997, 21.757], [8.292, 6.606, 19.629], [7.155, 8.239, 22.237], [3.637, 2.899, 19.604], [0.785, 6.489, 21.946], [9.956, 10.473, 18.203], [0.619, 4.523, 16.43], [7.298, 8.304, 20.226], [8.652, 3.225, 19.642], [8.521, 4.747, 23.713], [3.317, 9.987, 21.751], [0.784, 2.99, 21.946], [2.19, 1.244, 20.046], [4.535, 8.215, 18.998], [2.135, 4.657, 20.103], [-0.134, 2.675, 18.859], [1.146, 1.25, 18.09], [9.698, 8.075, 19.499], [9.816, 9.988, 23.342], [3.342, 6.417, 19.532], [0.466, 8.237, 23.763], [0.46, 1.241, 23.765], [4.566, 2.99, 23.342], [4.663, 4.715, 19.844], [0.464, 4.737, 23.764], [7.355, 9.757, 18.146], [3.273, 8.24, 23.706], [3.51, 9.888, 19.618], [9.815, 2.99, 23.34], [5.849, 8.365, 17.324], [7.092, 8.894, 15.738], [6.308, 1.263, 18.15], [6.04, 9.988, 21.944], [8.563, 6.491, 21.755], [9.758, 0.075, 12.51], [2.343, 3.021, 18.02], [0.366, 6.452, 14.623], [9.362, 10.43, 14.511], [7.442, 3.138, 18.108], [2.055, 3.317, 15.316], [3.299, 5.15, 15.226], [1.28, 1.391, 16.156], [6.987, 6.829, 13.835], [0.531, 3.358, 13.814], [0.816, 8.346, 18.127], [5.87, 4.957, 16.164], [5.781, 0.388, 15.02], [2.257, 10.017, 18.062], [8.688, 3.421, 15.713], [1.826, 9.842, 14.97]]}, "run_times": ["melt and quench of 2 cells with the learned potential PET-MAD, 64 runs (160 atoms): 2,143 to 5,660 s each on 4 vCPUs (AMD EPYC, Intel Xeon).", "r²SCAN relaxation, 124 runs (160 atoms): 97 to 1,588 s each on 16 vCPUs (AMD EPYC, Intel Xeon).", "HSE06 single point, 4 runs (160 atoms): 531 to 1,010 s each on 16 vCPUs (AMD EPYC, Intel Xeon)."]}